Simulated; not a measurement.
{"fragment": "TiCl2", "formula": "TiCl2", "face": "TiSi(210)", "about": "Part of a network of reactions for the thermal atomic layer deposition of TiSi on itself. The slab was cut from the crystal at rev-vdW-DF2's lattice (a = 6.520, b = 3.632, c = 4.994 Å), and is 8.2 Å thick, with its lowest 56% of atoms held and Si outermost. In rev-vdW-DF2 it had the lowest surface energy of 38 endings of 9 low-index faces that aren't polar, each in its smallest cell, at chemical potentials midway between those of the film's equilibria with its two neighbouring solids. In rev-vdW-DF2's tests of this slab with Cl, CO and an adatom, a finer k-mesh than the energies' moved an energy of adsorption by up to 0.005 eV (0.3%), a wider cell (where the site was the same) by 0.006 eV (0.4%), and more held layers by 0.03 eV (1.6%), where the percentages are of those energies' mean size.", "method": "Plane-wave PAW DFT. rev-vdW-DF2 made the structures and vibrations, from starts that learned potentials proposed, and r²SCAN+rVV10, optB88-vdW and RPBE are single points on those structures. optB88-vdW is close kin to rev-vdW-DF2, so their agreement shows little, and RPBE has no dispersion, so it binds large fragments too weakly. A star marks what is adsorbed. Each fragment is alone in its cell on a clean face, where a film that grows is crowded and rough. Energies are electronic, with no zero-point energy unless they say so. The slab is Ti32Si32, with its lowest 36 atoms held, in a cell of 0.97 nm² by 25 Å, with a dipole correction. Its k-mesh is 2×2 shifted for structures and 3×3 shifted for energies, which are extrapolated from a Gaussian smearing of 0.2 eV. Each energy had a search for lower electronic states. rev-vdW-DF2's also tested for a magnet, and the other methods have spin only where it found one. Free molecules and solids were relaxed in rev-vdW-DF2 too, in cells and meshes of their own, and each method has one cutoff for them and the slab. Atoms count as bonded within 1.22 times the sum of their covalent radii plus 0.1 Å, and hollows of different stacking aren't told apart. Wavenumbers are with the slab held still, so by the reduced mass the stretch of a bond to one of its atoms is too low, by up to about half where that atom is much the lighter.", "search": "The learned potential PET-MAD relaxed 112 starts, which were made by docking it at random sites. It then tried 64 changes to the lowest. Another learned potential relaxed 144 more starts. DFT relaxed 5 of the proposed structures.", "known_errors": ["Against 9 binding energies of H, O and small molecules on Ru, Rh and Ir, derived from measurements, the mean absolute error was 0.33 eV (29% of the mean size) in rev-vdW-DF2, 0.49 (43%) in r²SCAN+rVV10, 0.33 (29%) in optB88-vdW and 0.29 (25%) in RPBE. In rev-vdW-DF2, all of them were too strong. RPBE's error is mostly that of NH₃ and two alkanes, which it binds too weakly or not at all. In rev-vdW-DF2, 7 differences between them of over 0.2 eV (0.61 on average) were 25% off, and 100% had the right sign. So rev-vdW-DF2 missed our pass mark (0.2 eV and 25%, with differences under 50% off and 85% right in sign). Trends between faces are barely tested. No measured case had a halogen, a precursor or a large ligand, or was on Mo or a compound.", "In all 26 whole reactions that were checked against tabulated enthalpies (of metal halides, carbonyls and RuO₄), all four methods put the way from the gaseous precursor to the film too far uphill, by a mean 1.6 to 1.9 eV a molecule (47% to 57% of the mean size). Their spread doesn't show this error, and how it's shared among the steps is unknown.", "A random 75 early fragments were searched again, about three times as hard and from another seed. In rev-vdW-DF2 that found a state over 0.1 eV lower (3% of a mean formation energy) in 6 of them, by at most 0.8 eV. The larger ones among them had had about 50 to 65 starts on PET-MAD, where later ones have 112."], "formation_energy_eV": {"reaction": "Ti(solid) + 2 HCl(g) → TiCl2* + H2(g)", "rev-vdW-DF2": -4.0, "r²SCAN+rVV10": -4.18, "optB88-vdW": -4.12, "RPBE": -3.22, "range": "0.96 eV, 25% of their mean size (0.18 eV without RPBE)", "signs": "agree"}, "in_rev-vdW-DF2": {"bonded": "Ti to 2 Si and 3 Ti; Cl to 1 Ti (×2)", "bonds_to_the_slab_Å": {"Ti1–Si(s)": [2.42, 2.68], "Ti1–Ti(s)": [2.86, 3.11, 3.21], "Cl2–Ti(s)": [2.53], "Cl3–Ti(s)": [2.56]}, "own_bonds_Å": {"Ti1–Cl2": 2.32, "Ti1–Cl3": 2.31}, "bader_charge_e": -0.08, "bader_charges_e": {"Ti1": 1.26, "Cl2": -0.68, "Cl3": -0.66}, "work_function_eV": {"clean": 4.59, "with_it": 4.57}, "d_band_centre_of_the_bonded_atoms_when_clean_eV": 1.03, "largest_move_of_a_slab_atom_Å": 0.31, "wavenumbers_cm-1": "77 85 93 116 149 165 221 332 380", "poses_and_their_eV_above_it_on_the_structures_mesh": [["Ti to 2 Si and 3 Ti; Cl to 1 Ti (×2)", 0.0], ["Ti to 1 Si and 3 Ti; Cl to 1 Ti (×2)", 0.28], ["Ti to 3 Si and 2 Ti; Cl to 1 Ti (×2)", 0.37], ["Ti to 3 Si and 2 Ti; Cl to 1 Ti", 0.43]], "structure_Å": "Ti1 0.00 0.00 1.43; Cl2 -0.92 1.97 2.24; Cl3 1.34 -1.68 2.27; Si(s) -0.36 0.11 -0.96; Ti(s) 1.94 1.25 -0.80; Ti(s) -0.88 2.47 -0.24; Ti(s) 1.36 -1.85 -0.28; Si(s) -1.29 -1.91 0.05"}, "run_times": ["a search for a fragment's poses with the learned potential PET-MAD (67 atoms): 349 s on 16 vCPUs (AMD EPYC).", "relaxations with a learned potential, and not DFT (67 atoms): 16 s on one shared H100.", "rev-vdW-DF2 relaxation of a slab, 6 runs (64 to 67 atoms): 52 to 309 s each on 16 vCPUs (AMD EPYC, Intel Xeon).", "rev-vdW-DF2 single point on a slab, with a search for lower electronic states, 3 runs (64 to 67 atoms): 60 to 238 s each on 16 vCPUs (AMD EPYC, Intel Xeon).", "r²SCAN+rVV10 single point on a slab, with a search for lower electronic states, 2 runs (64 to 67 atoms): 211 to 346 s each on 16 vCPUs (AMD EPYC, Intel Xeon).", "optB88-vdW single point on a slab, with a search for lower electronic states, 2 runs (64 to 67 atoms): 72 to 80 s each on 16 vCPUs (Intel Xeon).", "RPBE single point on a slab, with a search for lower electronic states, 2 runs (64 to 67 atoms): 32 to 281 s each on 16 vCPUs (Intel Xeon).", "rev-vdW-DF2 force constants of an adsorbate by finite differences in the DFT code (67 atoms): 386 s on 16 vCPUs (Intel Xeon)."]}